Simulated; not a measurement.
{"formula": "AgHg2I", "space_group": "R3m", "property": "orbital make-up of the electronic states", "method": {"name": "r²SCAN+rVV10, with Löwdin's projections of the states", "program": "our DFT code", "known_error": "In our tests on 61 crystals, our DFT code and VASP agreed within 0.05 eV on a centre and 1 point on a share nine times in ten, but another choice of orbitals often changes a share by 10 to 60% of itself, and typically moves a centre by 0.1 eV, or by 0.3 for an early metal's d and 0.7 for a metal's p."}, "notes": ["Our DFT code projects the states on free atoms' orbitals, made orthogonal by Löwdin's method, and our own script averages over energy, so counts and shares are approximate.", "A shell's centre is the mean energy of the middle 80% of its filled states, over all its element's atoms, and its marks are the means around their 10% and 90% points. Its count includes its share of the bonds, so a formally empty shell has one too.", "Energies are from the valence-band top, and states are counted down to −12 eV, or −17 for Hg 5d and I 5p. A shell may have gaps between its marks, so its centre is a mean and needn't be a level. Weight in a distant band can pull a mark far out, and the centre too.", "The shares of the highest filled and the lowest empty state are means over any states that are degenerate with them. Those within 0.3 eV can differ, since a flatter band nearby can outweigh that state.", "These states are calculated without spin–orbit coupling, which would split Hg 5d and I 5p, and could mix or swap the make-up of the band edges.", "The remaining notes are on the crystal's structure and ground state.", "The ground state's two gaps alone don't show whether spin–orbit coupling has inverted the bands.", "r²SCAN+rVV10 puts Cu's and Ag's filled d levels too high, so such a compound's gap is typically 0.6 to 1.1 eV too narrow, and can close.", "With spin–orbit coupling a gap in r²SCAN+rVV10 is usually too narrow, unless the bands are inverted, so it needn't be nearer the real one than the gap without."], "caution": "Some of these results are doubtful; see the notes after them.", "values": {"filled_shells": {"Ag 4d": {"electrons_per_atom": 9.9, "centre_eV": -4.78, "lower_mark_eV": -5.8, "upper_mark_eV": -3.3}, "Hg 5d": {"electrons_per_atom": 10.0, "centre_eV": -7.23, "lower_mark_eV": -7.8, "upper_mark_eV": -6.4}, "I 5p": {"electrons_per_atom": 5.5, "centre_eV": -3.78, "lower_mark_eV": -5.8, "upper_mark_eV": -2.2}}, "shares_within_0.3_eV_of_the_valence_band_top_percent": {"I 5p": 14, "Hg 5d": 1, "the rest": 85}, "shares_within_0.3_eV_of_the_conduction_band_bottom_percent": {"I 5p": 3, "the rest": 97}, "shares_of_the_highest_filled_state_percent": {"I 5p": 14, "Hg 5d": 1, "the rest": 85}, "shares_of_the_lowest_empty_state_percent": {"I 5p": 1, "the rest": 98}}, "structure": {"cell": {"a": 4.897, "c": 19.727}, "sites": [["Ag", "3a", 0, 0, 0], ["Hg", "3a", 0, 0, 0.143], ["Hg", "3a", 0, 0, 0.8538], ["I", "3a", 0, 0, 0.6564]], "relaxed_in": "r²SCAN+rVV10", "starting_structure": "a calculated one from the Alexandria database"}, "ground_state": {"method": "r²SCAN+rVV10", "program": "our DFT code", "energy_above_hull_meV_per_atom": 120, "magnetic_order": "none"}, "notes_on_the_results": {"notes": ["The rest of the states lies in shells that aren't named, such as most elements' outer s, or in no orbital, as between the atoms. At the valence-band top and conduction-band bottom it is so large that the named shells are a poor description. Most metals' empty p shells aren't projected on, so their neighbours' counts and shares take in part of that weight.", "The remaining notes are on the crystal's structure and ground state.", "Another structure of this formula, one from Alexandria in space group Cm, lies 52 meV per atom below the crystal."]}, "run_times": {"this_property": ["Our DFT code, r²SCAN+rVV10 single point with density of states (4 atoms, 7×7×7 k-mesh, 14×14×14 k-mesh for the density of states): 24 s on 16 vCPUs (Intel Xeon)."]}}